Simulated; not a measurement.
{"formula": "Li2NpSnBr8", "space_group": "P-1", "property": "magnetic ground state among collinear orders", "method": {"name": "r²SCAN+U (U = 1 eV on Np)", "program": "dft", "known_error": "Our tests don't give its error for the magnetic order of a compound of Np or Pu, and it can choose the wrong order, or give one to a crystal that really has none."}, "notes": ["The moments are spins alone, and a site's is that within a sphere whose radius is about 0.4 of its atom's shortest bond.", "A label such as Br2 counts that element's sites, in the structure's order.", "The values with spin–orbit coupling rest on a further run, with no atom moved and the spins started along c. All the others leave it out. A small change in an actinide's spin doesn't show that the coupling matters little.", "The moments on neptunium are the spins alone, without the orbital moment, which opposes the spin and is usually as large or larger. The real moments on neptunium, and their order, may be quite different, or they may vanish."], "caution": "Some of these results are doubtful; see the notes after them.", "structure": {"cell": {"a": 6.894, "b": 7.022, "c": 8.729, "alpha": 72.54, "beta": 89.72, "gamma": 78.07}, "sites": [["Li", "2i", 0.4582, 0.3528, 0.6752], ["Np", "1a", 0, 0, 0], ["Sn", "1b", 0, 0, 0.5], ["Br", "2i", 0.105, 0.2512, 0.7053], ["Br", "2i", 0.119, 0.2273, 0.1778], ["Br", "2i", 0.3724, 0.7529, 0.0456], ["Br", "2i", 0.3987, 0.7365, 0.5639]], "relaxed_in": "r²SCAN+U (U = 1 eV on Np)", "starting_structure": "a calculated one from the Alexandria database"}, "values": {"magnetic_order": "ferromagnetic", "kind_of_order_is_decided_in_this_method": false, "net_moment_μB_per_formula_unit": 3.0, "magnetisation_T": 0.089, "site_moments_μB": {"Np": 2.99, "Br2": -0.04, "Br3": -0.04}, "with_spin_orbit": {"sizes_of_spin_moments_μB": {"Np": 2.84}, "net_spin_moment_μB_per_formula_unit": 2.88}, "without_it_on_the_same_k_points": {"sizes_of_spin_moments_μB": {"Np": 2.99}, "net_spin_moment_μB_per_formula_unit": 3.0}, "list_of_orders": [{"order": "spins opposed in none of the Np–Np pairs at 6.89 Å, all at 7.02 Å and none at 8.73 Å", "energy_meV_per_magnetic_atom": -0.7}, {"order": "spins opposed in all of the Np–Np pairs at 6.89 Å, none at 7.02 Å and all at 8.73 Å", "energy_meV_per_magnetic_atom": -0.7}, {"order": "spins opposed in all of the Np–Np pairs at 6.89 Å, all at 7.02 Å and all at 8.73 Å", "energy_meV_per_magnetic_atom": -0.7}, {"order": "spins opposed in none of the Np–Np pairs at 6.89 Å, all at 7.02 Å and all at 8.73 Å", "energy_meV_per_magnetic_atom": -0.6}, {"order": "parallel spins", "energy_meV_per_magnetic_atom": 0}]}, "ground_state": {"method": "r²SCAN+U", "program": "dft", "energy_above_hull_meV_per_atom": 66}, "notes_on_the_results": {"notes": ["By their coarse meshes of k-points, the list's energies can be several meV off.", "The lowest orders that were compared lie within 1 meV per magnetic atom of each other, so in this method the crystal would order only below about 10 K, if at all, unless other pairs of spins couple more strongly.", "The magnetic order is undecided, since the lowest states are too close to rank with confidence. One of them has opposed spins and no net moment, and the values are for another.", "No state is clearly lower than this one, of those found from nine collinear starts. The list's distances and energies, per Np, are from rougher runs with fewer k-points, on the structure relaxed from parallel spins. With the full k-points, and relaxed only where that promised a gain, the best other state lies 0.1 meV per Np lower. That is so slight that parallel spins are shown by convention. The gap depends on the order: in r²SCAN+U and on the same k-points, another state, with opposed spins and no net moment, has a gap that is 0.06 eV wider. The list leaves out further states, from −0.5 up.", "The electrons with a U may settle in several states, and this is the lowest that a search found in this cell."]}}